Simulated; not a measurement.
{"formula": "Sc2(CN2)3", "space_group": "R-3c", "property": "point defect", "of": {"defect": "Al on Sc's site"}, "method": {"name": "HSE06 supercell at one k-point, with the atoms held where r²SCAN left them after a search in PBEsol, and corrected for its size", "program": "VASP 6.6.1, with our DFT code for the band gap and the permittivities, and pydefect 0.10.1 for the correction", "known_error": "This sort of defect wasn't checked systematically, but donors' levels deeper than 0.1 eV were 0.3 eV from measured ones on average, and anion vacancies' 0.5 eV; it binds localised holes less deeply than our study in r²SCAN, by up to 2 eV in the widest gaps."}, "notes": ["Charges from +2 to −2 were calculated, in a supercell of 66 atoms whose images lie 10.2 Å apart. There, at one mean-value k-point, away from Γ, VASP relaxed 15 defect structures with PBEsol, and then, with r²SCAN, the best at each charge that the defect held. A relaxation stops, often at its first step in the second functional, once it is predicted to gain under 4 meV more in the first or 8 meV in the second, and that gain is counted. One that runs out of steps may have up to 50 meV left. The size correction (after Kumagai and Oba) uses a static permittivity of 7.6 to 18.4 by axis.", "An electron that might trap itself beside it wasn't sought.", "The remaining notes are on the crystal's structure and ground state.", "The gap in r²SCAN is typically 20 to 30% too narrow, by our tests."], "caution": "Some of these results are doubtful; see the notes after them.", "structure": {"cell": {"a": 5.958, "c": 28.96}, "sites": [["Sc", "12c", 0, 0, 0.1649], ["C", "18e", 0.3026, 0, 0.25], ["N", "36f", 0.0011, 0.4021, 0.957]], "relaxed_in": "r²SCAN", "starting_structure": "a calculated one from the Materials Project"}, "values": {"stable_charges": null, "transition_levels": null}, "ground_state": {"method": "r²SCAN", "program": "our DFT code", "energy_above_hull_meV_per_atom": 0, "magnetic_order": "none"}, "notes_on_the_results": {"notes": ["VASP then ran HSE06 on two of the defect's structures and on the perfect cell, with the atoms held. Those are the states that were stable in r²SCAN or might become so, and the hybrid hasn't tested any other charge. The valence-band top is the perfect cell's highest level, moved by r²SCAN's step from its k-point to the true top, and the gap of 4.7 eV is HSE06's by our DFT code.", "Its levels in HSE06 aren't settled, since the study in r²SCAN, with self-interaction taken out, traps a hole on it, and the hybrid binds it less than that study does, and by under 0.6 eV if at all, on a structure from that study.", "Counting from the valence-band top, the study from r²SCAN's energies, in the same gap, has (+1/0) at 0.62 eV. That study's energy at a charge of +1 isn't plain r²SCAN's, whose self-interaction tends to spread a carrier. The trapped hole's energy is taken from its orbital, as calculated in the same structure without that carrier.", "These further numbers aren't settled. By HSE06's own states, at +1 and 0, (+1/0) lies 0.18 eV above the valence-band top."]}, "run_times": {"this_property": ["Our DFT code, r²SCAN single point (22 atoms, 32 k-points): 6 s on 4 vCPUs (AMD EPYC 9R45).", "Our DFT code, HSE06 single point with band energies (22 atoms, 25 k-points, bands at 6 k-points): 93 s on 16 vCPUs (AMD EPYC).", "Our DFT code, r²SCAN single point with band energies (22 atoms, 64 k-points, bands at 4 k-points): 9 s on 4 vCPUs (AMD EPYC).", "Our DFT code, r²SCAN DFPT Γ-point phonons, permittivity and Born charges with their ground state (22 atoms, 32 k-points, further k-points of its own for the field's response): 82 s on 4 vCPUs (Intel Xeon 6975P-C).", "pydefect, finite-size charge corrections, 17 runs: 2 to 6 s each on 4 vCPUs (AMD EPYC), summing to 54 s.", "Its runs, timed or not, include those on the perfect crystal, and the semilocal search for the defect's structures."]}}